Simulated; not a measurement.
{"formula": "Ba3Ca2Ag4", "space_group": "C2/m", "property": "relaxed structure and formation energy", "method": {"name": "r²SCAN", "program": "dft", "known_error": "On alloys and other crystals with few anions or none in our tests, it missed measured formation enthalpies by 0.05 eV per atom and volumes by 1.5% on average. Its competing phases and elements may have used any of our builds. Put on one zero, their energies agreed within 0.13 meV per atom in nine of ten, but about one magnetic run in fifty ended in another state."}, "notes": ["A learned potential took the relaxation's first steps, and DFT finished it. No distortion of lower symmetry was looked for, except any that an order of spins or orbitals brings, so the crystal may be unstable against one.", "The hull is built from a list of measured and predicted phases of these elements, in the same method. Most of those were relaxed by a learned potential and then loosely by DFT, which in a few left the potential's cell as it was.", "In our tests the cohesive energies of 22 transition metals missed by 0.4 eV per atom on average, and a compound carries its elements' errors in proportion.", "The states at the Fermi level are averaged over about 0.1 eV.", "A label such as Ba1 counts that element's sites, in the structure's order.", "The formation energy is relative to bcc Ba, fcc Ca and fcc Ag.", "Our list of phases has no other structure of this formula, so none was compared."], "caution": "Some of these results are doubtful; see the notes after them.", "values": {"formation_energy_eV_per_atom": -0.201, "energy_above_hull_meV_per_atom": 59, "cohesive_energy_eV_per_atom": 2.62, "band_gap_eV": 0.0, "states_at_fermi_level_per_eV_per_atom": 0.71, "unenhanced_sommerfeld_coefficient_mJ_per_K2_per_mol_of_atoms": 1.68, "density_g_per_cm3": 4.79, "volume_Å3_per_atom": 35.61, "magnetic_order": "ferromagnetic", "kind_of_order_is_decided_in_this_method": false, "net_moment_μB_per_formula_unit": 0.57, "dimensions_of_bonding": 3, "is_polar": false, "nearest_neighbours_Å": {"Ag–Ag": 2.9, "Ca–Ag": 3.08, "Ba–Ag": 3.47}, "neighbours": {"Ba1": "6 Ag (4 at 3.57 and 2 at 3.65 Å) and 4 Ca at 4.18 Å", "Ba2": "6 Ag at 3.47 to 3.87 Å, 4 Ca (1 at 3.97, 2 at 4.00 and 1 at 4.42 Å) and 3 Ba (1 at 4.32 and 2 at 4.41 Å)", "Ca": "5 Ag (1 at 3.08, 2 at 3.10 and 2 at 3.18 Å) and 5 Ba (1 at 3.97, 2 at 4.00 and 2 at 4.18 Å)", "Ag1": "1 Ag at 2.93 Å, 2 Ca at 3.18 Å and 5 Ba (2 at 3.47, 2 at 3.55 and 1 at 3.62 Å)", "Ag2": "2 Ag at 2.90 Å, 3 Ca (1 at 3.08 and 2 at 3.10 Å) and 4 Ba (2 at 3.57, 1 at 3.65 and 1 at 3.87 Å)"}, "lowest_mixture_of_other_formulas": [{"formula": "Ba2Ca3Ag4", "space_group": "P2_1/c", "share_of_atoms": 0.667, "formation_energy_eV_per_atom": -0.272, "structure_is_from": "Alexandria"}, {"formula": "BaAg", "space_group": "Pnma", "share_of_atoms": 0.296, "formation_energy_eV_per_atom": -0.267, "structure_is_from": "the Materials Project"}, {"formula": "Ba", "share_of_atoms": 0.037}], "energy_above_that_mixture_meV_per_atom": 59}, "structure": {"cell": {"a": 12.355, "b": 4.703, "c": 11.122, "beta": 97.34}, "sites": [["Ba", "2a", 0, 0, 0], ["Ba", "4i", 0.373, 0, 0.6166], ["Ca", "4i", 0.3229, 0, 0.2162], ["Ag", "4i", 0.0791, 0, 0.61], ["Ag", "4i", 0.283, 0, 0.9372]], "relaxed_in": "r²SCAN", "before_relaxation": {"source": "a calculated one from the Alexandria database", "space_group": "C2/m", "cell": {"a": 12.468, "b": 4.773, "c": 10.913, "beta": 96.33}, "sites": [["Ba", "2a", 0, 0, 0], ["Ba", "4i", 0.3738, 0, 0.6174], ["Ca", "4i", 0.3243, 0, 0.2165], ["Ag", "4i", 0.0804, 0, 0.613], ["Ag", "4i", 0.2854, 0, 0.9321]]}}, "notes_on_the_results": {"notes": ["The magnetic order is undecided, since no order with opposed spins was tried. DFT often gives a metal weak moments that the real one lacks, so this one's may not be real."]}, "run_times": {"relaxation_and_ground_state": ["The learned potential PET-MAD, first guess at the structure, which DFT may not use (9 atoms): 16 s on 4 vCPUs (AMD EPYC).", "r²SCAN single point, 2 runs (9 atoms): 12 s (108 k-points, light settings) and 25 s (30 k-points, spin-polarised) on 4 vCPUs (AMD EPYC).", "r²SCAN single point, 2 runs (9 atoms, 108 k-points, spin-polarised, light settings): 14 to 16 s each on 16 vCPUs (AMD EPYC).", "r²SCAN relaxation, 5 runs (9 atoms): from 15 s (128 k-points, 5 steps) to 60 s (128 k-points, spin-polarised, 5 steps) on 16 vCPUs, summing to 2.9 min.", "r²SCAN single point with band energies (9 atoms, 288 k-points, bands at 218 k-points, spin-polarised): 52 s on 16 vCPUs (AMD EPYC).", "Together these used 72 vCPU-minutes."]}}